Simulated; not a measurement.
{"formula": "Mn3TeO8", "space_group": "P1", "property": "relaxed structure and formation energy", "method": {"name": "r²SCAN+U (U = 1.7 eV on Mn)", "program": "dft", "known_error": "On oxides and halides with a U in our tests, it missed measured formation enthalpies by 0.03 eV per atom and volumes by 1% on average. Its competing phases and elements may have used any of our builds. Put on one zero, their energies agreed within 0.13 meV per atom in nine of ten, but about one magnetic run in fifty ended in another state."}, "notes": ["A learned potential took the relaxation's first steps, and DFT finished it. No distortion of lower symmetry was looked for, except any that an order of spins or orbitals brings, so the crystal may be unstable against one.", "The values with spin–orbit coupling rest on a further run, with no atom moved and the spins started along c. All the others leave it out.", "The hull is built from a list of measured and predicted phases of these elements, in the same method. Most of those were relaxed by a learned potential and then loosely by DFT, which in a few left the potential's cell as it was.", "The energies of the metals with a U, and of O₂, F₂ and Cl₂, each have a shift that is fitted to measured formation enthalpies.", "A label such as Mn1 counts that element's sites, in the structure's order.", "The formation energy is relative to Mn's fitted energy, trigonal Te and O₂'s fitted energy.", "Its gap is called direct or indirect in the zone of the magnetic cell, which is twice as large as the crystal's primitive cell and folds its bands.", "In our tests on oxides, the gap in r²SCAN with a U missed measured ones by 0.5 eV on average, and was about as often too wide as too narrow.", "r²SCAN+U can choose the wrong magnetic order, or give one to a crystal that really has none."], "caution": "Some of these results are doubtful; see the notes after them.", "values": {"formation_energy_eV_per_atom": -1.678, "energy_above_hull_meV_per_atom": 29, "band_gap_eV": 0.92, "gap_is_direct": false, "least_direct_gap_eV": 0.96, "density_g_per_cm3": 5.63, "volume_Å3_per_atom": 10.33, "magnetic_order": "antiferromagnetic", "kind_of_order_is_decided_in_this_method": false, "net_moment_μB_per_formula_unit": 0.0, "formation_energy_with_spin_orbit_eV_per_atom": -1.672, "band_gap_with_spin_orbit_eV": 0.92, "dimensions_of_bonding": 3, "is_polar": true, "nearest_neighbours_Å": {"Mn–O": 1.85, "Te–O": 1.89}, "neighbours": {"Mn1 and Mn2": "6 O at 1.87 to 2.24 Å [MnO₆ octahedron, uneven bonds, angles 80 to 105°]", "Mn3": "6 O at 1.85 to 1.99 Å [MnO₆ octahedron, angles 79 to 97°]", "Te": "6 O at 1.89 to 1.96 Å [TeO₆ octahedron, angles 79 to 96°]", "O1": "3 Mn (1 at 1.85, 1 at 1.87 and 1 at 2.16 Å, the nearest two 127° apart)", "O2 and O3": "1 Te at 1.91 to 1.95 Å and 2 Mn at 1.92 to 2.02 Å", "O4 and O5": "2 Mn at 1.90 to 2.11 Å and 1 Te at 1.95 to 1.96 Å", "O6": "1 Te at 1.90 Å and 2 Mn at 1.97 and 2.21 Å", "O7": "2 Mn at 1.89 and 2.24 Å and 1 Te at 1.89 Å", "O8": "3 Mn (1 at 1.88 and 2 at 1.94 Å)"}, "shortest_distances_of_other_pairs_Å": {"Mn–Mn": 2.96}, "lowest_mixture_of_other_formulas": [{"formula": "Mn2TeO6", "space_group": "P312", "share_of_atoms": 0.75, "formation_energy_eV_per_atom": -1.665, "structure_is_from": "our own calculations"}, {"formula": "MnO2", "space_group": "P4_2/mnm", "share_of_atoms": 0.25, "formation_energy_eV_per_atom": -1.836, "structure_is_from": "the Materials Project"}], "energy_above_that_mixture_meV_per_atom": 29}, "structure": {"cell": {"a": 4.546, "b": 4.909, "c": 5.581, "alpha": 87.87, "beta": 87.43, "gamma": 85.61}, "sites": [["Mn", "1a", 0, 0, 0], ["Mn", "1a", 0.0123, 0.4994, 0.3125], ["Mn", "1a", 0.5049, 0.0023, 0.4891], ["Te", "1a", 0.5041, 0.4965, 0.7926], ["O", "1a", 0.2425, 0.1698, 0.2754], ["O", "1a", 0.2407, 0.6621, 0.0307], ["O", "1a", 0.2746, 0.1816, 0.7598], ["O", "1a", 0.2827, 0.6925, 0.5407], ["O", "1a", 0.7275, 0.3089, 0.5314], ["O", "1a", 0.729, 0.807, 0.7448], ["O", "1a", 0.7615, 0.331, 0.0219], ["O", "1a", 0.7684, 0.8351, 0.2599]], "relaxed_in": "r²SCAN+U (U = 1.7 eV on Mn)", "before_relaxation": {"source": "a calculated one from the Open Quantum Materials Database", "space_group": "P1", "cell": {"a": 4.553, "b": 4.967, "c": 5.581, "alpha": 88.56, "beta": 88.3, "gamma": 86.33}, "sites": [["Mn", "1a", 0, 0, 0], ["Mn", "1a", 0.0089, 0.4991, 0.3123], ["Mn", "1a", 0.5037, 0.0002, 0.4879], ["Te", "1a", 0.5042, 0.4963, 0.7956], ["O", "1a", 0.2339, 0.1689, 0.2718], ["O", "1a", 0.2435, 0.6633, 0.032], ["O", "1a", 0.2718, 0.1792, 0.7605], ["O", "1a", 0.2791, 0.6852, 0.5386], ["O", "1a", 0.7295, 0.3093, 0.5366], ["O", "1a", 0.7334, 0.8074, 0.7467], ["O", "1a", 0.759, 0.3314, 0.0304], ["O", "1a", 0.7643, 0.8293, 0.2536]]}}, "notes_on_the_results": {"notes": ["Through their 6 O, Mn1 and Mn2 each share edges with 2 Mn, and corners with 4 Mn (Mn–O–Mn 125 to 132°) and 4 Te. Through its 6 O, Mn3 shares edges with 2 Te, and corners with 8 Mn (Mn–O–Mn 125 to 132°). Through its 6 O, Te shares edges with 2 Mn, and corners with 8 Mn.", "Learned potentials relaxed some other structures of this formula and put them higher, and DFT didn't calculate them. The nearest are in space groups P6_3mc and C2/m, and are estimated to lie about 65 and 105 meV per atom higher.", "The relaxed crystal is itself among the listed phases, one from OQMD.", "The magnetic order is undecided, since the lowest states are too close to rank with confidence.", "The gap depends on the order: in r²SCAN+U and on the same k-points, another state, with a net moment of 11.0 μB per formula unit, has a gap that is 0.70 eV narrower.", "Occupations of the d shells' natural orbitals, out of 1 for each spin, with U = 1.7 eV on Mn: Mn1, majority 0.99 × 3, 0.96, 0.44 and minority 0.24, 0.15, 0.08, 0.07, 0.06; Mn2, majority 0.99 × 3, 0.98, 0.48 and minority 0.23, 0.13, 0.09, 0.07, 0.05; Mn3, majority 0.99 × 3, 0.52, 0.46 and minority 0.31, 0.30, 0.15, 0.13, 0.12.", "The electrons with a U may settle in several states, and this is the lowest that a search found in this cell."]}, "run_times": {"relaxation_and_ground_state": ["The learned potential PET-OMat, first guess at the structure, which DFT may not use (12 atoms): 8 s on 4 vCPUs (Intel Xeon).", "r²SCAN+U single point, 12 runs (spin-polarised): from 20 s (24 atoms, 24 k-points, light settings) to 28 s (12 atoms, 96 k-points, light settings) on 4 vCPUs (AMD EPYC), summing to 5.0 min.", "r²SCAN+U single point, 39 runs (spin-polarised): from 11 s (12 atoms, 120 k-points, light settings) to 66 s (24 atoms, 192 k-points) on 16 vCPUs (AMD EPYC), summing to 13 min.", "r²SCAN+U search for the lowest filling of the orbitals, 2 runs (spin-polarised, light settings): 27 s (12 atoms, 24 k-points) and 28 s (24 atoms, 12 k-points) on 4 vCPUs (AMD EPYC).", "r²SCAN+U relaxation, 7 runs (spin-polarised): from 29 s (12 atoms, 144 k-points, 7 steps) to 70 s (24 atoms, 80 k-points, 7 steps) on 16 vCPUs (AMD EPYC), summing to 5.2 min.", "r²SCAN+U single point with band energies, 3 runs (24 atoms, spin-polarised): from 19 s (48 k-points, bands at 13 k-points) to 1.9 min (192 k-points, bands at 275 k-points) on 16 vCPUs (AMD EPYC), summing to 2.8 min.", "r²SCAN+U+SOC single point with band energies (24 atoms, 48 k-points, bands at 13 k-points): 2.4 min on 16 vCPUs (AMD EPYC).", "Together these used 6.6 vCPU-hours."]}}